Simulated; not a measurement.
{"fragment": "Ir(C2H4)2Cp", "formula": "IrC9H13", "abbreviations": {"Cp": "cyclopentadienyl, C5H5"}, "face": "Ir(111)", "about": "Part of a network of reactions for the thermal atomic layer deposition of Ir on itself. The slab was cut from the crystal at rev-vdW-DF2's lattice (a = 3.859 Å), and is 11.1 Å thick, with its lowest 67% of atoms held. In rev-vdW-DF2's tests of this slab with Cl, CO and an adatom, a finer k-mesh than the energies' moved an energy of adsorption by up to 0.02 eV (1.0%), a wider cell (where the site was the same) by 0.05 eV (2.3%), and more held layers by 0.06 eV (2.9%), where the percentages are of those energies' mean size.", "method": "Plane-wave PAW DFT. rev-vdW-DF2 made the structures and vibrations, from starts that learned potentials proposed, and r²SCAN+rVV10, optB88-vdW and RPBE are single points on those structures. optB88-vdW is close kin to rev-vdW-DF2, so their agreement shows little, and RPBE has no dispersion, so it binds large fragments too weakly. A star marks what is adsorbed. Each fragment is alone in its cell on a clean face, where a film that grows is crowded and rough. Energies are electronic, with no zero-point energy unless they say so. The slab is Ir150, with its lowest 100 atoms held, in a cell of 1.61 nm² by 32.5 Å, with a dipole correction. Its k-mesh is 2×2 shifted for structures and 3×3 shifted for energies, which are extrapolated from a Gaussian smearing of 0.2 eV. Each energy had a search for lower electronic states. rev-vdW-DF2's also tested for a magnet, and the other methods have spin only where it found one. Free molecules and solids were relaxed in rev-vdW-DF2 too, in cells and meshes of their own, and each method has one cutoff for them and the slab. Atoms count as bonded within 1.22 times the sum of their covalent radii plus 0.1 Å, and hollows of different stacking aren't told apart. Wavenumbers are with the slab held still, so by the reduced mass the stretch of a bond to one of its atoms is too low, by up to about half where that atom is much the lighter.", "search": "The learned potential PET-MAD relaxed 112 starts, which were made by bringing the free molecule down onto the face, so a form that lies behind a barrier isn't among them. It then tried 96 changes to the lowest. Another learned potential relaxed 144 more starts. DFT relaxed 4 of the proposed structures. Its metal stayed off the slab. ", "known_errors": ["Against 9 binding energies of H, O and small molecules on Ru, Rh and Ir, derived from measurements, the mean absolute error was 0.33 eV (29% of the mean size) in rev-vdW-DF2, 0.49 (43%) in r²SCAN+rVV10, 0.33 (29%) in optB88-vdW and 0.29 (25%) in RPBE. In rev-vdW-DF2, all of them were too strong. RPBE's error is mostly that of NH₃ and two alkanes, which it binds too weakly or not at all. In rev-vdW-DF2, 7 differences between them of over 0.2 eV (0.61 on average) were 25% off, and 100% had the right sign. So rev-vdW-DF2 missed our pass mark (0.2 eV and 25%, with differences under 50% off and 85% right in sign). Trends between faces are barely tested. No measured case had a halogen, a precursor or a large ligand, or was on Mo or a compound.", "In all 26 whole reactions that were checked against tabulated enthalpies (of metal halides, carbonyls and RuO₄), all four methods put the way from the gaseous precursor to the film too far uphill, by a mean 1.6 to 1.9 eV a molecule (47% to 57% of the mean size). Their spread doesn't show this error, and how it's shared among the steps is unknown.", "A random 75 early fragments were searched again, about three times as hard and from another seed. In rev-vdW-DF2 that found a state over 0.1 eV lower (3% of a mean formation energy) in 6 of them, by at most 0.8 eV. The larger ones among them had had about 50 to 65 starts on PET-MAD, where later ones have 112."], "adsorption_energy_eV": {"reaction": "Ir(C2H4)2Cp(g) → Ir(C2H4)2(Cp)*", "rev-vdW-DF2": -1.07, "r²SCAN+rVV10": -1.4, "optB88-vdW": -1.12, "RPBE": 0.33, "range": "1.73 eV, 177% of their mean size (0.33 eV without RPBE)", "signs": "differ, but only by RPBE's"}, "formation_energy_eV": {"reaction": "Ir(solid) + 9 CH4(g) → Ir(C2H4)2(Cp)* + 11.5 H2(g)", "rev-vdW-DF2": 9.72, "r²SCAN+rVV10": 10.54, "optB88-vdW": 9.63, "RPBE": 12.02, "range": "2.39 eV, 23% of their mean size (0.91 eV without RPBE)", "signs": "agree"}, "desorption": {"about": "Whole, by detailed balance with an ideal gas, assuming that every collision sticks with no barrier, on 15 sites a nm². It may react sooner. The adsorbate's atoms vibrate harmonically on a rigid slab, with imaginary modes and those under 50 cm⁻¹ raised to that, which understates the entropy of what is loosely bound.", "°C": [200, 300, 400], "rev-vdW-DF2_zero_point_change_on_adsorbing_eV": -0.02, "free_energy_of_adsorption_at_10_Pa_eV": {"rev-vdW-DF2": [0.36, 0.65, 0.95], "r²SCAN+rVV10": [0.03, 0.33, 0.62], "optB88-vdW": [0.31, 0.6, 0.9]}, "log10_rate_constant_per_s": {"rev-vdW-DF2": [7.5, 9.4, 10.7], "r²SCAN+rVV10": [4.0, 6.5, 8.2], "optB88-vdW": [6.9, 8.9, 10.3], "range": [3.5, 2.9, 2.5]}, "unbound_at_this_structure_or_too_weakly_bound_for_a_rate_in": ["RPBE"]}, "in_rev-vdW-DF2": {"bonded": "C to 1 Ir", "bonds_to_the_slab_Å": {"C11–Ir(s)": [2.12]}, "own_bonds_Å": {"Ir1–C2": 2.14, "Ir1–C5": 2.15, "C2–C5": 1.43, "Ir1–C8": 2.12, "Ir1–C11": 2.29, "C8–C11": 1.46, "Ir1–H13": 1.82, "C11–H13": 1.24, "Ir1–C14": 2.24, "Ir1–C16": 2.19, "C14–C16": 1.44, "Ir1–C18": 2.18, "C16–C18": 1.44, "Ir1–C20": 2.29, "C18–C20": 1.44, "Ir1–C22": 2.33, "C14–C22": 1.43, "C20–C22": 1.42}, "bader_charge_e": 0.41, "bader_charges_e": {"Ir1": 0.62, "C2": -0.09, "C5": -0.1, "C8": -0.1, "C11": -0.19, "C14": -0.1, "C16": -0.08, "C18": -0.1, "C20": -0.08, "C22": -0.07}, "work_function_eV": {"clean": 5.75, "with_it": 4.11}, "d_band_centre_of_the_bonded_atoms_when_clean_eV": -2.13, "largest_move_of_a_slab_atom_Å": 0.13, "wavenumbers_cm-1": "21 31 44 57 62 90 130 172 191 220 276 291 338 354 395 432 462 510 530 573 578 694 780 803 805 813 815 820 826 862 899 908 920 927 976 983 990 995 1013 1038 1046 1058 1100 1121 1180 1181 1220 1239 1290 1327 1338 1392 1412 1426 1431 1477 1839 2989 2994 3017 3019 3070 3077 3085 3105 3115 3134 3152 3159", "poses_and_their_eV_above_it_on_the_structures_mesh": [["C to 1 Ir", 0.0], ["C to 1 Ir", 0.09], ["C to 1 Ir (×3)", 0.11]], "structure_Å": "Ir1 0.00 0.00 3.97; C2 1.79 0.44 5.05; H3 1.61 0.49 6.13; H4 2.33 1.30 4.65; C5 1.93 -0.83 4.41; H6 2.55 -0.94 3.52; H7 1.83 -1.75 5.00; C8 0.22 1.93 3.11; H9 -0.74 2.29 2.74; H10 0.76 2.67 3.72; C11 1.03 1.09 2.24; H12 2.09 1.07 2.51; H13 0.64 -0.09 2.27; C14 -2.23 0.00 3.78; H15 -2.77 0.65 3.09; C16 -1.83 0.33 5.13; H17 -2.02 1.26 5.66; C18 -1.13 -0.81 5.65; H19 -0.69 -0.90 6.64; C20 -1.16 -1.85 4.65; H21 -0.71 -2.84 4.73; C22 -1.84 -1.35 3.52; H23 -1.99 -1.87 2.57; Ir(s) 0.84 0.99 0.13"}, "run_times": ["a search for a fragment's poses with the learned potential PET-MAD (173 atoms): 1,392 s on 16 vCPUs (AMD EPYC).", "relaxations with a learned potential, and not DFT (173 atoms): 23 s on one shared H100.", "rev-vdW-DF2 relaxation of a slab, 5 runs (150 to 173 atoms): 177 to 3,061 s each on 16 vCPUs (AMD EPYC).", "a run of the DFT code that needed more memory, 2 runs (150 to 173 atoms): 257 to 398 s each on 16 vCPUs (AMD EPYC).", "rev-vdW-DF2 single point on a slab, with a search for lower electronic states, 2 runs (150 to 173 atoms): 979 to 1,330 s each on 32 vCPUs (AMD EPYC).", "r²SCAN+rVV10 single point on a slab, with a search for lower electronic states, 2 runs (150 to 173 atoms): 796 to 1,078 s each on 16 vCPUs (AMD EPYC).", "optB88-vdW single point on a slab, with a search for lower electronic states, 2 runs (150 to 173 atoms): 234 to 370 s each on 16 vCPUs (AMD EPYC).", "RPBE single point on a slab, with a search for lower electronic states, 2 runs (150 to 173 atoms): 158 to 330 s each on 16 vCPUs (AMD EPYC).", "rev-vdW-DF2 single point on a slab, with a search for lower electronic states (150 atoms): 92 s on 16 vCPUs (AMD EPYC).", "rev-vdW-DF2 force constants of an adsorbate by finite differences in the DFT code, 4 runs (173 atoms): 2,726 to 3,315 s each on 16 vCPUs (AMD EPYC)."]}